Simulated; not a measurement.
{"formula": "PdGeSe", "space_group": "Pca2_1", "property": "optical response and colour of a metal", "method": {"name": "r²SCAN", "program": "dft", "known_error": "In our tests on 21 metals, its reflectance near 633 nm missed the measured one by 4 percentage points in the median, but by 19 to 28 in copper, TiN and AuAl₂, and in an earlier test by 38 in VN."}, "notes": ["The spectrum is that of independent particles, without local fields or spin–orbit coupling. The free electrons' damping isn't calculated, but taken as 0.1 eV. The transitions between bands are smeared by 0.1 eV, and their lifetimes, which would smooth peaks and dips, are left out.", "A reflectance is a flat surface's at normal incidence, and the colour is that of its mirror reflection in daylight. They and ε are means over polarisations. The film is free-standing and has that mean ε, and the sunlight is AM1.5G. The sphere is far smaller than the wavelength, and a value for a range is a mean over photon energy."], "caution": "Some of these results are doubtful; see the notes after them.", "structure": {"cell": {"a": 6.067, "b": 6.141, "c": 6.035}, "sites": [["Pd", "4a", 0.0099, 0.2407, 0], ["Ge", "4a", 0.1146, 0.1265, 0.3819], ["Se", "4a", 0.1183, 0.638, 0.1127]], "relaxed_in": "r²SCAN", "starting_structure": "a calculated one, made by putting other elements into a structure from the Materials Project or the Crystallography Open Database and relaxing it with the learned potential PET-OMat"}, "values": {"unscreened_plasma_energy_of_free_electrons_eV": null, "polarisation_of_plasmon_and_onset": "none, as they are those of the mean ε", "lowest_plasmon_eV": null, "interband_onset_eV": 0.43, "reflectance_percent": {"450 nm": 54, "550 nm": 56, "633 nm": 56, "650 nm": 55}, "permittivity_at_633_nm": {"ε1": 18, "ε2": 31}, "interband_ε2": {"0.5 eV": 2.6, "0.75 eV": 9.6, "1 eV": 19, "1.25 eV": 19, "1.5 eV": 21, "2 eV": 32, "3 eV": 20, "5 eV": 7.3}, "colour_CIELAB": {"L*": 80, "a*": 0, "b*": 2, "C*": 2}, "sunlight_absorbed_by_an_opaque_piece_percent": 47, "daylight_through_a_10_nm_film_percent": 15, "width_of_hyperbolic_range_eV": 0.0, "absorption_of_a_small_sphere_in_water_um2_per_um3": {"400 to 700 nm": 9.6, "700 to 1350 nm": 2.3}, "mean_interband_ε2_from_800_to_2500_nm": 15}, "ground_state": {"method": "r²SCAN", "program": "dft", "energy_above_hull_meV_per_atom": 5, "magnetic_order": "none"}, "notes_on_the_results": {"notes": ["In this method it is a semimetal, whose few free carriers depend on how the Fermi level is smeared. Their plasma energy comes out about 0.5 eV (0.5 along a, 0.4 along b and 0.5 along c), which is too rough to count as a value, and the plasmon gets none either.", "Up to 8 eV, the mean ε₂ of the transitions between bands has a local peak of 32 at 2.0 eV. It first reaches 1 at 0.43 eV.", "At 633 nm, depending on the polarisation, it reflects 54% along a, 59% along b and 55% along c, a contrast of 5 points.", "The absorption of a small sphere of it in water has no strong, clear peak between 0.5 and 5 eV, but rises to 68 μm² per μm³ by 5 eV. The sphere's plasmon needs ε₁ near −3.5 and a small ε₂.", "From 7.01 eV to 7.50 eV, ε₁ is negative for one polarisation and positive for another, and that is the widest of several such stretches. But to count as hyperbolic it has to be larger in size than ε₂ in both, and no such range is 0.05 eV wide. Within that stretch it comes nearest at 7.20 eV, where ε is 0.00 + 5.0i along a, −0.83 + 5.1i along b and 0.73 + 4.7i along c.", "The remaining notes are on the crystal's structure and ground state.", "The crystal lies 5 meV per atom above another structure of this formula, one built by analogy in space group Pbca.", "The ground state's bands, in r²SCAN, touch or overlap only slightly, and that functional can close a real gap."]}, "run_times": {"this_property": ["r²SCAN single point with independent-particle optics (12 atoms, 128 k-points, 182 bands, k·p interpolation between the k-points): 4.7 min on 4 vCPUs (Intel Xeon)."]}}